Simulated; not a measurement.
{"formula": "Mg2SiS4", "space_group": "Pnma", "property": "point defect", "of": {"defect": "Ni on Mg's site", "site": ["Mg", "4a", 0, 0, 0]}, "method": {"name": "r²SCAN supercell at one k-point, searched from several starting structures in PBEsol, corrected for its size, and set against HSE06's band edges", "program": "VASP 6.6.1, with our DFT code for the band edges and the permittivity, and pydefect 0.10.1 for the correction", "known_error": "Twenty-nine levels of Ti to Cu, nearly all in tetrahedral semiconductors, were 0.2 eV from measured ones on average, but both in gaps of over 3.5 eV were 0.8 too high; formation energies were 0.5 eV off for Schottky and Frenkel pairs, nearly all in halides, and a like calculation of neutral oxygen vacancies was 0.8 eV off."}, "notes": ["The remaining notes are on the crystal's structure and ground state.", "The gap in r²SCAN is typically 20 to 30% too narrow, by our tests."], "caution": "Some of these results are doubtful; see the notes after them.", "values": {"host_band_gap_eV": 4.03, "stable_charges": [2, 1, 0, -1, -2], "transition_levels": [{"charges": "+2/+1", "above_valence_band_eV": 0.03, "below_conduction_band_eV": 4.0}, {"charges": "+1/0", "above_valence_band_eV": 0.75, "below_conduction_band_eV": 3.28}, {"charges": "0/-1", "above_valence_band_eV": 3.24, "below_conduction_band_eV": 0.78}, {"charges": "-1/-2", "above_valence_band_eV": 3.76, "below_conduction_band_eV": 0.27}], "formation_energy_with_fermi_level_at_valence_band_top_eV": {"+2": -0.63, "+1": -0.6, "0": 0.15, "-1": 3.39, "-2": 7.15}, "formation_energy_with_fermi_level_in_mid_gap_eV": 0.15, "growth_for_these_energies": {"favours_the_defect": "most", "chemical_potentials_from_elements_at_0_K_eV": {"Ni": -0.3, "Mg": -2.79}, "in_equilibrium_with": ["solid Ni₂SiS₄ (structure by analogy)"]}, "unpaired_electrons": {"+2": 0, "+1": 1, "0": 2, "-1": 1, "-2": 0}, "capture_of_a_carrier": {"charge_before": -1, "captures": "hole", "zero_phonon_line_eV": 3.24, "relaxation_energy_eV": 0.35, "mean_phonon_energy_meV": 46, "huang_rhys_factor": 7.6, "classical_barrier_to_nonradiative_capture_eV": 6.08, "emission_peak_if_radiative_eV": 2.9, "emission_width_at_300_K_eV": 0.35}}, "structure": {"cell": {"a": 12.722, "b": 7.434, "c": 5.926}, "sites": [["Mg", "4a", 0, 0, 0], ["Mg", "4c", 0.2312, 0.25, 0.4927], ["Si", "4c", 0.4105, 0.25, 0.9059], ["S", "4c", 0.065, 0.25, 0.739], ["S", "4c", 0.4078, 0.25, 0.2611], ["S", "8d", 0.1661, 0.5242, 0.2533]], "relaxed_in": "r²SCAN", "starting_structure": "a calculated one from the Materials Project"}, "ground_state": {"method": "r²SCAN", "program": "our DFT code", "energy_above_hull_meV_per_atom": 0, "magnetic_order": "none"}, "notes_on_the_results": {"notes": ["Charges from +2 to −2 were calculated, in a supercell of 56 atoms whose images lie 9.5 Å apart. There, at one mean-value k-point, away from Γ, VASP relaxed 24 defect structures with PBEsol, and then, with r²SCAN, the best at each charge that the defect held. A relaxation stops, often at its first step in the second functional, once it is predicted to gain under 4 meV more in the first or 8 meV in the second, and that gain is counted. One that runs out of steps may have up to 50 meV left. The size correction (after Kumagai and Oba) uses a static permittivity of 8.5 to 9.5 by axis. Of two sites it is on the one that is lowest at a charge of 0, by 0.41 eV in PBEsol. Its other charges were started only there, and on another site its levels may differ.", "Aligned by the mean electrostatic potential, HSE06's valence-band top lies 0.46 eV below r²SCAN's, and its conduction-band bottom 0.11 eV above r²SCAN's, whose gap is 3.46 eV with the supercell's settings. Unless it is said below, a deep level stays put while those edges move, so its depth changes by that edge's shift.", "At a charge of 0, with two unpaired electrons and 80% of the atoms' spin on one Ni, it has 6 S at 2.46 to 2.53 Å, where Mg had 6 S at 2.56 to 2.61 Å. At a charge of −1, with one unpaired electron and 88% of the atoms' spin on one Ni, it has 6 S at 2.45 to 2.61 Å, where Mg had 6 S at 2.56 to 2.61 Å. At a charge of +1, with one unpaired electron and 76% of the atoms' spin on one Ni, it has 6 S at 2.34 to 2.56 Å, where Mg had 6 S at 2.56 to 2.61 Å. At a charge of +2, it has 6 S at 2.33 to 2.41 Å, where Mg had 6 S at 2.56 to 2.61 Å. At a charge of −2, it has 4 S at 2.21 to 2.31 Å and 1 Mg at 2.51 Å, where Mg had 6 S at 2.56 to 2.61 Å (of which 3 S are now 4.16 to 4.40 Å away), and lies 2.2 Å off the site.", "At a charge of −1 the defect can capture a hole from the valence-band top, which frees 3.24 eV. The atoms then move, by 1.5 amu^½ Å in mass-weighted distance, and give 0.35 eV to phonons, so the emission peaks at 2.90 eV. Of that relaxation, 0.20 eV is the correction for the cell's size, mostly for the ions' polarisation beyond it. The motion and its forces are only those within the cell. By the forces that set off that motion, the phonons' mean energy is 46 meV, and so the Huang–Rhys factor is 7.6. That makes the band 0.30 eV wide at half its height in the cold, and 0.35 eV at 300 K. The two states' parabolas cross 6.1 eV up, which is the classical barrier to capture without light. Any error in HSE06's gap passes into these energies. Stiff modes rule the phonons' mean energy, so the Huang–Rhys factor is a lower bound. This isn't the light of a transition within Ni's own d or f shells, which wasn't calculated. In our tests in GaN, this method's emission peaks were 0.15 to 0.9 eV too low.", "Where Ni has a partly filled d or f shell, its levels are less sure, since r²SCAN misplaces such a shell. That near the valence-band top, and at so high a charge, (+2/+1) may not lie in the gap at all, given the error of the correction for the cell's size. That near the conduction-band bottom, and at so high a charge, (−1/−2) may not lie in the gap at all, given the error of the correction for the cell's size.", "With the Fermi level less than 0.60 eV above the valence-band top, or less than 0.64 eV below the conduction-band bottom, its energy is below zero, so it would form until it had pushed the Fermi level back.", "The level (+2/+1) lies inside r²SCAN's own valence band, and would leave the gap if it moved with that edge to HSE06's. At a charge of −2 it has moved so far that it is really an interstitial beside a vacancy. An electron that might trap itself beside it wasn't sought. Only the nearest neighbours are listed, so longer bonds may be left out. HSE06 often makes so wide a gap too narrow, by a few tenths of an eV or, in the widest, by over 2 eV, so levels may lie further from one edge or both than is given, and one just inside the true gap may be missed. The edges' error also passes into the formation energies of charged states, and of those with a shallow or localised carrier."]}, "run_times": {"this_property": ["Our DFT code, r²SCAN single point (28 atoms, 16 k-points): 14 s on 4 vCPUs (AMD EPYC).", "Our DFT code, HSE06 single point (28 atoms, 18 k-points): 57 s on 32 vCPUs (AMD EPYC).", "Our DFT code, r²SCAN single point with band energies (28 atoms, 40 k-points, bands at 4 k-points): 11 s on 16 vCPUs (AMD EPYC).", "Our DFT code, r²SCAN DFPT Γ-point phonons, permittivity and Born charges with their ground state (28 atoms, 16 k-points, further k-points of its own for the field's response): 87 s on 16 vCPUs (AMD EPYC).", "pydefect, finite-size charge corrections, 24 runs: 2 to 3 s each on 4 vCPUs, summing to 50 s.", "Its runs, timed or not, include those on the perfect crystal, and any on an element, but not those behind its hull of competing phases."]}}